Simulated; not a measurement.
{"formula": "ScTiCu4Zn2", "space_group": "P4/mmm", "property": "relaxed structure and formation energy", "method": {"name": "r²SCAN", "program": "dft", "known_error": "On alloys and other crystals with few anions or none in our tests, it missed measured formation enthalpies by 0.05 eV per atom and volumes by 1.5% on average. Its competing phases and elements may have used any of our builds. Put on one zero, their energies agreed within 0.13 meV per atom in nine of ten, but about one magnetic run in fifty ended in another state."}, "notes": ["A learned potential took the relaxation's first steps, and DFT finished it. No distortion of lower symmetry was looked for, except any that an order of spins or orbitals brings, so the crystal may be unstable against one.", "The hull is built from a list of measured and predicted phases of these elements, in the same method. Most of those were relaxed by a learned potential and then loosely by DFT, which in a few left the potential's cell as it was.", "In our tests the cohesive energies of 22 transition metals missed by 0.4 eV per atom on average, and a compound carries its elements' errors in proportion.", "The states at the Fermi level are averaged over about 0.1 eV.", "A label such as Zn1 counts that element's sites, in the structure's order.", "Our list of phases has no other structure of this formula, so none was compared."], "structure": {"cell": {"a": 4.28, "c": 5.989}, "sites": [["Sc", "1a", 0, 0, 0], ["Ti", "1d", 0.5, 0.5, 0.5], ["Cu", "4i", 0, 0.5, 0.2662], ["Zn", "1b", 0, 0, 0.5], ["Zn", "1c", 0.5, 0.5, 0]], "relaxed_in": "r²SCAN", "before_relaxation": {"source": "a calculated one from the Open Quantum Materials Database", "space_group": "P4/mmm", "cell": {"a": 4.291, "c": 6.048}, "sites": [["Sc", "1a", 0, 0, 0], ["Ti", "1d", 0.5, 0.5, 0.5], ["Cu", "4i", 0, 0.5, 0.2631], ["Zn", "1b", 0, 0, 0.5], ["Zn", "1c", 0.5, 0.5, 0]]}}, "values": {"formation_energy_eV_per_atom": -0.228, "energy_above_hull_meV_per_atom": 11, "cohesive_energy_eV_per_atom": 3.63, "band_gap_eV": 0.0, "states_at_fermi_level_per_eV_per_atom": 0.49, "unenhanced_sommerfeld_coefficient_mJ_per_K2_per_mol_of_atoms": 1.16, "density_g_per_cm3": 7.23, "volume_Å3_per_atom": 13.72, "magnetic_order": "none", "dimensions_of_bonding": 3, "is_polar": false, "nearest_neighbours_Å": {"Cu–Zn": 2.56, "Ti–Cu": 2.56, "Sc–Cu": 2.67}, "neighbours": {"Sc": "8 Cu at 2.67 Å and 6 Zn (2 at 2.99 and 4 at 3.03 Å)", "Ti": "8 Cu at 2.56 Å and 6 Zn (2 at 2.99 and 4 at 3.03 Å)", "Cu": "2 Ti at 2.56 Å, 4 Zn (2 at 2.56 and 2 at 2.67 Å), 2 Sc at 2.67 Å and 5 Cu (1 at 2.80 and 4 at 3.03 Å)", "Zn1": "8 Cu at 2.56 Å, 2 Sc at 2.99 Å and 4 Ti at 3.03 Å", "Zn2": "8 Cu at 2.67 Å, 2 Ti at 2.99 Å and 4 Sc at 3.03 Å"}, "lowest_mixture_of_other_formulas": [{"formula": "Sc2Cu7Zn3", "space_group": "Cm", "share_of_atoms": 0.5, "formation_energy_eV_per_atom": -0.251, "structure_is_from": "our own calculations"}, {"formula": "Sc2Cu7", "space_group": "C2/m", "share_of_atoms": 0.188, "formation_energy_eV_per_atom": -0.219, "structure_is_from": "our own calculations"}, {"formula": "TiZn", "space_group": "P4/mmm", "share_of_atoms": 0.188, "formation_energy_eV_per_atom": -0.263, "structure_is_by_analogy": true}, {"formula": "TiCu2Zn", "space_group": "Fm-3m", "share_of_atoms": 0.125, "formation_energy_eV_per_atom": -0.19, "structure_is_from": "the Materials Project"}], "energy_above_that_mixture_meV_per_atom": 11}, "notes_on_the_results": {"notes": ["The formation energy is relative to hcp Sc (ferromagnetic in r²SCAN, unlike the real metal; the moments lower that metal by about 40 meV per Sc atom), ω-Ti (lower in r²SCAN than its usual form), fcc Cu and hcp Zn.", "No lower state came from starting with parallel or opposed spins."]}, "run_times": {"relaxation_and_ground_state": ["The learned potential PET-MAD, first guess at the structure, which DFT may not use (8 atoms): 10 s on 4 vCPUs (AMD EPYC).", "r²SCAN single point, 11 runs: from 8 s (8 atoms, 96 k-points, spin-polarised) to 35 s (16 atoms, 128 k-points, spin-polarised, light settings) on 4 vCPUs (AMD EPYC), summing to 3.3 min.", "r²SCAN relaxation (8 atoms, 360 k-points, 5 steps): 15 s on 4 vCPUs (AMD EPYC).", "r²SCAN relaxation (8 atoms, 768 k-points, 4 steps): 9 s on 16 vCPUs (AMD EPYC).", "r²SCAN single point with band energies (8 atoms, 392 k-points, bands at 193 k-points): 16 s on 4 vCPUs (AMD EPYC).", "Together these used 18 vCPU-minutes."]}}